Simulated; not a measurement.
{"series": "Loss of dmae from M(dmae)2 as a radical, in the gas", "what_changes": "the central atom, M", "about": "These values are gathered from the members' own records, and the series may have further members that aren't given here. A pair of members is compared in the methods that have both. The methods disagree on it if two put it in opposite orders, each by more than any stated margin, and it's otherwise too close to tell if one is within that margin. Signs are counted likewise. A percentage is null where the mean size is within the margin. Agreement between methods doesn't show that they're right.", "quantities": [{"quantity": "the reaction's enthalpy at 298 K, in kJ/mol", "methods_and_checks": [{"for": ["Mg(dmae)2", "Ca(dmae)2", "Sr(dmae)2", "Ba(dmae)2", "Zn(dmae)2", "Ge(dmae)2", "Sn(dmae)2"], "about": "Single points, in Gaussian bases, on PBE0-D3(BJ) structures, with shared vibrational and spin–orbit terms. CCSD(T) is in a triple-zeta basis, with MP2's correction to quadruple zeta. A member may never have been made. The check that follows covers only the members that are marked as within it. On 36 measured main-group bond enthalpies (nearly all to H, halogens or alkyls, and none of them to Ga or In), ωB97M-V is off by a mean of 10 kJ/mol (3.1%), and passes the marks that were set beforehand."}, {"for": ["Mn(dmae)2", "Fe(dmae)2", "Ru(dmae)2", "Co(dmae)2", "Ni(dmae)2", "Pd(dmae)2", "Pt(dmae)2", "Cu(dmae)2"], "about": "Single points, in Gaussian bases, on PBE0-D3(BJ) structures, with shared vibrational and spin–orbit terms. CCSD(T) is in a triple-zeta basis, with MP2's correction to quadruple zeta. A member may never have been made. The check that follows covers only the members that are marked as within it. On 30 measured transition metals' bond enthalpies (nearly all to F, Cl or methyl, and none of them to Zr or Hf), ωB97M-V is off by a mean of 18 kJ/mol (4.8%), and passes the marks that were set beforehand."}], "members": [{"member": "Mg(dmae)2", "ωB97M-V": 495.2, "PBE0-D3(BJ)": 454.5, "r²SCAN-D4": 441.1, "ωB97M(2)": 482.6, "CCSD(T)": 504.2}, {"member": "Ca(dmae)2", "ωB97M-V": 463.8, "PBE0-D3(BJ)": 427.2, "r²SCAN-D4": 413.8, "ωB97M(2)": 452.3, "CCSD(T)": 473.3}, {"member": "Sr(dmae)2", "ωB97M-V": 436.9, "PBE0-D3(BJ)": 399.7, "r²SCAN-D4": 388.8, "ωB97M(2)": 426.6, "CCSD(T)": 447.4}, {"member": "Ba(dmae)2", "ωB97M-V": 438.2, "PBE0-D3(BJ)": 401.6, "r²SCAN-D4": 390.6, "ωB97M(2)": 427.3, "CCSD(T)": 436.9}, {"member": "Mn(dmae)2", "note": "Without the double hybrid the functionals' values of the reaction energy still span 51 kJ/mol, and no CCSD(T) decides between them.", "ωB97M-V": 436.7, "PBE0-D3(BJ)": 400.1, "r²SCAN-D4": 386.0, "ωB97M(2)": 427.5}, {"member": "Fe(dmae)2", "note": "Without the double hybrid the functionals' values of the reaction energy still span 47 kJ/mol, and no CCSD(T) decides between them. The methods disagree on the spin of Fe(dmae)2: the triplet is lower in ωB97M(2). Every value is for the quintet.", "ωB97M-V": 469.4, "PBE0-D3(BJ)": 429.3, "r²SCAN-D4": 422.1, "ωB97M(2)": 462.9}, {"member": "Ru(dmae)2", "note": "In ωB97M-V the broken-symmetry singlet (a mixture of spins, with ⟨S²⟩ = 0.57 in ωB97M-V) of Ru(dmae)2 is only 9 kJ/mol higher, which is too little to be sure of its spin. In ωB97M-V the quartet of Ru(dmae) is only 11 kJ/mol higher, which is too little to be sure of its spin.", "ωB97M-V": 500.8, "PBE0-D3(BJ)": 483.6, "r²SCAN-D4": 472.4, "ωB97M(2)": 519.0}, {"member": "Co(dmae)2", "note": "The reaction energy by ωB97M(2) lies 40 kJ/mol outside the range of ωB97M-V, PBE0-D3(BJ) and r²SCAN-D4. Either side may be wrong, as where one determinant describes a species badly.", "ωB97M-V": 473.0, "PBE0-D3(BJ)": 442.5, "r²SCAN-D4": 463.2, "ωB97M(2)": 513.0}, {"member": "Ni(dmae)2", "note": "ωB97M-V's reaction energy is 49 kJ/mol below CCSD(T)'s 499 (both electronic), so the main value is unsure. In ωB97M-V the triplet of Ni(dmae)2 is only 15 kJ/mol higher, which is too little to be sure of its spin. The DFT code warned of Ni(dmae) in CCSD(T) (large singles), so that method's value is less sure.", "ωB97M-V": 434.5, "PBE0-D3(BJ)": 408.2, "r²SCAN-D4": 428.8, "ωB97M(2)": 469.2, "CCSD(T)": 483.6}, {"member": "Pd(dmae)2", "note": "ωB97M-V's reaction energy is 53 kJ/mol below CCSD(T)'s 459 (both electronic), so the main value is unsure. Its own record has more doubts.", "ωB97M-V": 391.2, "PBE0-D3(BJ)": 375.3, "r²SCAN-D4": 390.4, "ωB97M(2)": 432.7, "CCSD(T)": 443.7}, {"member": "Pt(dmae)2", "note": "ωB97M-V's reaction energy is 35 kJ/mol below CCSD(T)'s 567 (both electronic), so the main value is unsure. Its own record has more doubts.", "ωB97M-V": 512.7, "PBE0-D3(BJ)": 490.5, "r²SCAN-D4": 484.9, "ωB97M(2)": 548.5, "CCSD(T)": 548.1}, {"member": "Cu(dmae)2", "ωB97M-V": 353.5, "PBE0-D3(BJ)": 344.5, "r²SCAN-D4": 359.2, "ωB97M(2)": 345.0}, {"member": "Zn(dmae)2", "note": "ωB97M-V's reaction energy is 30 kJ/mol below CCSD(T)'s 455 (both electronic), so the main value is unsure.", "ωB97M-V": 412.9, "PBE0-D3(BJ)": 382.5, "r²SCAN-D4": 369.9, "ωB97M(2)": 420.1, "CCSD(T)": 443.1}, {"member": "Ge(dmae)2", "ωB97M-V": 400.6, "PBE0-D3(BJ)": 369.5, "r²SCAN-D4": 358.7, "ωB97M(2)": 407.7, "CCSD(T)": 408.9}, {"member": "Sn(dmae)2", "ωB97M-V": 394.9, "PBE0-D3(BJ)": 361.9, "r²SCAN-D4": 353.8, "ωB97M(2)": 402.7, "CCSD(T)": 406.4}], "agreement": {"margin": 4.0, "all methods": {"on_each_member's_sign": {"agree": 15, "disagree": 0}, "on_each_pair's_order": {"agree": 84, "disagree": 10, "too_close_to_tell": 11}}, "PBE0-D3(BJ) against ωB97M-V": {"on_each_member's_sign": {"agree": 15, "disagree": 0}, "on_each_pair's_order": {"agree": 95, "disagree": 1, "too_close_to_tell": 9}, "mean_difference": -29.6, "mean_absolute_difference_as_percent_of_the_mean_size": 6.7, "mean_absolute_difference_in_changes_between_members_as_percent_of_their_mean_size": 20.4}, "r²SCAN-D4 against ωB97M-V": {"on_each_member's_sign": {"agree": 15, "disagree": 0}, "on_each_pair's_order": {"agree": 87, "disagree": 7, "too_close_to_tell": 11}, "mean_difference": -32.7, "mean_absolute_difference_as_percent_of_the_mean_size": 7.6, "mean_absolute_difference_in_changes_between_members_as_percent_of_their_mean_size": 42.7}, "ωB97M(2) against ωB97M-V": {"on_each_member's_sign": {"agree": 15, "disagree": 0}, "on_each_pair's_order": {"agree": 89, "disagree": 8, "too_close_to_tell": 8}, "mean_difference": 8.19, "mean_absolute_difference_as_percent_of_the_mean_size": 4.0, "mean_absolute_difference_in_changes_between_members_as_percent_of_their_mean_size": 44.0}, "CCSD(T) against ωB97M-V": {"on_each_member's_sign": {"agree": 10, "disagree": 0}, "on_each_pair's_order": {"agree": 34, "disagree": 4, "too_close_to_tell": 7}, "mean_difference": 21.5, "mean_absolute_difference_as_percent_of_the_mean_size": 5.0, "mean_absolute_difference_in_changes_between_members_as_percent_of_their_mean_size": 44.1}}}]}